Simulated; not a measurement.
{"formula": "Zr6FeZn", "space_group": "I4/mmm", "property": "magnetocrystalline anisotropy and orbital moments", "method": {"name": "r²SCAN with spin–orbit coupling, in the projected form, by second variation, summed by tetrahedra", "program": "dft", "known_error": "On 20 ferromagnetic metals in our tests, given their measured structures and orders, it had the measured easy direction for 16 and the anisotropy constant within a factor of two for 10, but another order can reverse its sign. r²SCAN has no unique form for spins that can tilt. On 60 random magnets with small cells, in the DFT code but with smearing, older PAW data and coarser k-meshes, the spin–orbit part in its multicollinear form, which we trust less, differed from the projected form's by a median of 21%, and had the other sign for 6. In the projected form, second variation came within 10% of self-consistent runs for 56 of the 58 of those that had both."}, "notes": ["The anisotropy is for 0 K, and includes the dipolar energy. We haven't tested the orbital moments against measurements.", "An element's sites are numbered as they come in the structure.", "The remaining notes are on the crystal's structure and ground state.", "r²SCAN puts the magnetic metals Cr, Fe and Co too low in energy beside many of their compounds, so one that has been made can seem unstable, most of all where that element is among its competing phases.", "r²SCAN can give a metal moments that are too large, or that the real one lacks, and can choose the wrong order."], "structure": {"cell": {"a": 4.575, "c": 15.621}, "sites": [["Zr", "4e", 0, 0, 0.2494], ["Zr", "8g", 0, 0.5, 0.1087], ["Fe", "2a", 0, 0, 0], ["Zn", "2b", 0, 0, 0.5]], "relaxed_in": "r²SCAN", "starting_structure": "a calculated one from the Alexandria database"}, "values": {"anisotropy_constant_MJ_per_m3": 0.046, "anisotropy_energy_meV_per_magnetic_atom": 0.047, "easy_axis": "c", "direction_is_clear_of_the_k_point_error": true, "orbital_moments_μB": {"spins along c": {"Zr1": -0.003, "Zr2": -0.008, "Fe": 0.036}, "spins along a": {"Zr1": -0.002, "Zr2": -0.009, "Fe": 0.039}}}, "ground_state": {"method": "r²SCAN", "program": "dft", "energy_above_hull_meV_per_atom": 66, "magnetic_order": "antiferromagnetic"}, "notes_on_the_results": {"notes": ["In the calculated order, spins are parallel out to 6.47 Å, and opposed in all of the Fe–Fe pairs at 8.45 Å and in none at 9.15 Å. The real crystal's pattern can be another.", "Spin–orbit coupling is added to the collinear state by second variation. In r²SCAN the spin moments within atomic spheres are Zr1 ±0.03, Zr2 ±0.15, Fe ±2.06, Zn ±0.04 μB.", "The easy axis is c. Spins at right angles to it, along a, cost 0.047 meV per magnetic atom more, so K = 0.046 MJ/m³, to within about 0.007 from the k-points and how they are summed.", "In meV per magnetic atom, the energy along a less that along c is made of +0.067 from spin–orbit coupling in second variation with smearing, −0.015 from removing the smearing and −0.005 from the dipolar fields between the atoms (without a sample's shape). Half the change in each element's spin–orbit energy is Zr +0.044, Fe +0.035, Zn −0.010. That splits what two elements cause together equally between them, and would add up to the first part if second order were exact.", "Orbital moments are means over a site's atoms, projected on orthogonalised (Löwdin) atomic orbitals, in second variation, and positive where parallel to the atom's spin.", "The dipolar part is summed over the spin density of the run without spin–orbit coupling. It leaves out each atom's field on itself, taking an atom to be all the points that lie nearest to it. With touching spheres as the atoms, it would be −0.006 meV per magnetic atom, in place of −0.005.", "In its projected form, r²SCAN sees the spin density only along the direction that is being tested, so a tilt of the spins away from that direction has no exchange field.", "The finest k-mesh has 1,024 points. The directions' energies are summed on it by tetrahedra, which have no smearing but converge more slowly with the k-mesh. The density, the spin and orbital moments and the elements' shares have a Gaussian smearing of 0.1 eV. The PAW data and the cutoff, of 561 eV, are the defaults of the DFT code."]}, "run_times": {"this_property": ["r²SCAN single point (16 atoms, 128 k-points, spin-polarised): 41 s on 4 vCPUs (Intel Xeon).", "NumPy and SciPy, dipolar sum over the spin density: 12 s on 4 vCPUs (Intel Xeon).", "r²SCAN single point with force-theorem magnetic anisotropy, continued from the converged state, 2 runs (16 atoms, 128 k-points, spin-polarised): 2.4 min and 6.8 min (1,024-point k-mesh for the non-self-consistent bands) on 4 vCPUs (Intel Xeon).", "Together these used 40 vCPU-minutes."]}}